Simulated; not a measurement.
{"formula": "Sr4Cu2O7", "space_group": "P2_1/c", "property": "doping limits", "method": {"name": "r²SCAN supercells of the charged native defects, at one k-point, corrected for their size, and set against HSE06's band edges", "program": "VASP 6.6.1, with our DFT code for the band edges and the permittivity, and pydefect 0.10.1 for the correction", "known_error": "Where two crystals' limits differed by 0.75 eV or more, the one with the lower value had reached the higher measured carrier density in 26 of 26 p-type pairs, mostly against three oxides, and 36 of 47 n-type ones, and in wide gaps the limits can be too hopeful by 0.7 eV or more."}, "notes": ["The limits are from vacancies of Sr, Cu and O; interstitial Sr, Cu and O; the antisites O on Sr, O on Cu, Sr on O, Cu on O, Cu on Sr and Sr on Cu. Of the sites of O, only three were calculated. Net charges are in brackets, with any spin. With its electrons paired, each is taken at its usual charges, or, if it has none, at growing charges of both signs, up to one that is too great for it, and beyond 4 only as far as its ions' full charges lead. Unpaired electrons are tried where one of those states has a level for them. A listed state needn't be the defect's stable one anywhere in the gap, and at a high charge may include carriers that the host traps beside it. The supercell has 104 atoms, and its images lie 10.9 Å apart. There, at one mean-value k-point, away from Γ, VASP relaxed 97 defect structures with PBEsol, and then, with r²SCAN, each defect's best at each charge that it held. A relaxation stops, often at its first step in the second functional, once it is predicted to gain under 4 meV more in the first or 8 meV in the second, and that gain is counted. One that runs out of steps may have up to 50 meV left. The size correction (after Kumagai and Oba) uses a static permittivity of 11.6 to 16.5 by axis.", "A limit is the Fermi level at which the first of these native defects costs nothing, and says nothing of whether a dopant dissolves or is shallow.", "The remaining notes are on the crystal's structure and ground state.", "In our tests on oxides and fluorides of Cu or Ag that is beyond divalent, the gap in r²SCAN was typically 45 to 65% narrower than HSE06's, which may itself be too wide."], "values": {"host_band_gap_eV": 2.17, "p_type_limit_above_valence_band_eV": 0.8, "n_type_limit_below_conduction_band_eV": -0.73, "growth_for_these_limits": "the one that needs the least gas"}, "structure": {"cell": {"a": 6.711, "b": 5.449, "c": 10.74, "beta": 113.7}, "sites": [["Sr", "4e", 0.2876, 0.2247, 0.2051], ["Sr", "4e", 0.2876, 0.7339, 0.4397], ["Cu", "4e", 0.0006, 0.2437, 0.3831], ["O", "2a", 0, 0, 0], ["O", "4e", 0.0007, 0.5066, 0.7749], ["O", "4e", 0.3081, 0.7277, 0.1892], ["O", "4e", 0.3092, 0.2361, 0.4646]], "relaxed_in": "r²SCAN", "starting_structure": "a calculated one from the Materials Project"}, "ground_state": {"method": "r²SCAN", "program": "our DFT code", "energy_above_hull_meV_per_atom": 0, "magnetic_order": "none"}, "notes_on_the_results": {"notes": ["Aligned by the mean electrostatic potential, HSE06's valence-band top lies 0.77 eV below r²SCAN's, and its conduction-band bottom 0.35 eV above r²SCAN's, whose gap is 1.05 eV with the supercell's settings. The chemical potentials are bounded by the crystal's competing phases, calculated in our DFT code with r²SCAN at 0 K, and by O₂ at 1000 K and 1 bar, with free energies from CODATA and the NIST-JANAF tables. Any lower form of its own formula is ignored.", "p-type limit: 0.80 eV, counted from the valence-band top into the gap. With the Fermi level there, the O vacancy (+, spin 1/2) costs nothing. This is with chemical potentials, counted from the elements at 0 K, of −5.19 eV for Sr, −1.24 eV for Cu and −0.77 eV for O, in equilibrium with solid Sr₂CuO₃ from the Materials Project and solid SrO from the Materials Project. By these energies the crystal can't form from O₂ at 1000 K and 1 bar (−1.10 eV for O), so the growth that needs the least of that gas is taken, whether or not it is the best. For p-type doping it is usually the worst.", "In that growth, with the Fermi level at the valence-band top, the formation energies, in the order in which the donors would pin it, are −0.80 eV for the O vacancy (+, spin 1/2), 0.16 eV for the O vacancy (2+), 0.80 eV for interstitial Cu (3+), 0.57 eV for Cu on O (2+, spin 1/2), 1.20 eV for interstitial Cu (2+, spin 1/2), 2.38 eV for Sr on O (3+, spin 1/2), 2.41 eV for Cu on O (3+), 3.67 eV for Sr on O (4+), 2.59 eV for interstitial Sr (2+), 1.35 eV for Cu on Sr (+), 1.62 eV for Cu on O (+), 3.40 eV for Sr on O (2+), 3.26 eV for O on Cu (+, spin 1), 4.60 eV for O on Sr (+, spin 1/2) and 5.03 eV for Sr on O (+, spin 1/2). Where a defect costs more at a greater charge, by these energies it never takes that charge with the Fermi level in the gap. Around the O vacancy (+, spin 1/2), its 2 nearest Cu (at first 1.79 to 2.17 Å away) move about 0.05 Å inwards.", "n-type limit: −0.73 eV, counted from the conduction-band bottom into the gap, and so inside the band. Only with the Fermi level there would the Sr vacancy (2−) cost nothing. This is in the same growth.", "In that growth, with the Fermi level at the conduction-band bottom, the formation energies, in the order in which the acceptors would pin it, are 1.46 eV for the Sr vacancy (2−), 1.77 eV for the Cu vacancy (2−, spin 1/2), 2.69 eV for interstitial O (2−), 2.69 eV for O on Sr (2−), 2.27 eV for the Cu vacancy (−, spin 1), 2.36 eV for interstitial O (−, spin 1/2), 2.46 eV for O on Cu (−), 3.10 eV for Sr on Cu (−), 3.26 eV for the Sr vacancy (−, spin 1/2) and 3.37 eV for O on Sr (−, spin 1/2). Where a defect costs more at a greater charge, by these energies it never takes that charge with the Fermi level in the gap. Around the Sr vacancy (2−), its 8 nearest O (at first 2.47 to 2.75 Å away) move about 0.15 Å outwards.", "O on Sr (2+), O on Cu (3+), O on Cu (2+), Cu on O (5+), Cu on O (4+) and Cu on Sr (2+) are left out, since each doesn't hold that charge here, and takes electrons from the valence band or from distant atoms. The Cu vacancy (3−), O on Sr (4−), O on Sr (3−), O on Cu (3−), O on Cu (2−), Sr on O (2−), Sr on O (−) and Cu on O (−) are left out, since each doesn't hold that charge here, and gives electrons to the conduction band or to distant atoms. Whether a defect holds a charge was tested only in PBEsol or r²SCAN, so a state that is left out might be held with the Fermi level between r²SCAN's band edge and HSE06's. The n-type limit lies beyond r²SCAN's own band edge, so such a state could pin the Fermi level sooner. A hole or an electron in a wide orbital that is made of a band's own states is taken to move with that band's edge from r²SCAN to HSE06. The formation energies above include that change, which is 1.55 eV for the O vacancy (2+), 0.77 eV for O on Sr (+, spin 1/2), 0.77 eV for O on Cu (+, spin 1), 1.55 eV for Sr on O (4+), 0.35 eV for Sr on O (+, spin 1/2), 1.55 eV for Cu on O (3+) and 0.77 eV for the Sr vacancy (−, spin 1/2). Far inside a band, a charge state that wasn't calculated can form first. So may one that the defect doesn't hold at the band's edge. Such a limit can therefore be too hopeful, by up to about 1 eV."]}, "run_times": {"this_property": ["Our DFT code, r²SCAN single point (26 atoms, 36 k-points): 17 s on 4 vCPUs (AMD EPYC).", "Our DFT code, HSE06 single point with band energies (26 atoms, 50 k-points, bands at 5 k-points): 6.5 min on 16 vCPUs (AMD EPYC).", "Our DFT code, r²SCAN single point with band energies (26 atoms, 64 k-points, bands at 4 k-points): 11 s on 16 vCPUs (Intel Xeon).", "Our DFT code, r²SCAN DFPT Γ-point phonons, permittivity and Born charges with their ground state (26 atoms, 72 k-points, further k-points of its own for the field's response): 2.9 min on 16 vCPUs (AMD EPYC).", "pydefect, finite-size charge corrections, 127 runs: 2 to 10 s each on 4 vCPUs, summing to 6.6 min.", "Its runs, timed or not, include those on the perfect crystal, and any on an element, but not those behind its hull of competing phases."]}}